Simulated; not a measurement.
{"formula": "CrSbS3", "space_group": "Pnma", "property": "magnetic ground state among collinear orders", "method": {"name": "r²SCAN+rVV10", "program": "dft", "known_error": "On insulators without a U in our tests, it told rightly whether a magnet has a net moment or is an antiferromagnet in 124 of 135, missed measured ordered moments by 0.4 μB on average, and gave an order to 9 of 22 that really have none."}, "notes": ["The moments are spins alone, and a site's is that within a sphere whose radius is about 0.4 of its atom's shortest bond.", "A label such as S1 counts that element's sites, in the structure's order.", "The values with spin–orbit coupling rest on a further run, with no atom moved and the spins started along c. All the others leave it out.", "Without a U, the gap in r²SCAN+rVV10 of a compound with moments on an open d shell can be several times too narrow."], "caution": "Some of these results are doubtful; see the notes after them.", "structure": {"cell": {"a": 8.773, "b": 3.632, "c": 12.758}, "sites": [["Cr", "4c", 0.157, 0.25, 0.0451], ["Sb", "4c", 0.0262, 0.25, 0.6623], ["S", "4c", 0.1719, 0.25, 0.4884], ["S", "4c", 0.2881, 0.25, 0.2122], ["S", "4c", 0.4996, 0.25, 0.606]], "relaxed_in": "r²SCAN+rVV10", "starting_structure": "a calculated one from the Materials Project"}, "values": {"magnetic_order": "ferromagnetic", "kind_of_order_is_decided_in_this_method": true, "net_moment_μB_per_formula_unit": 3.0, "magnetisation_T": 0.34, "site_moments_μB": {"Cr": 2.75, "S1": -0.04, "S2": -0.03, "S3": -0.08}, "with_spin_orbit": {"sizes_of_spin_moments_μB": {"Cr": 2.74}, "net_spin_moment_μB_per_formula_unit": 3.0}, "without_it_on_the_same_k_points": {"sizes_of_spin_moments_μB": {"Cr": 2.74}, "net_spin_moment_μB_per_formula_unit": 3.0}, "list_of_orders": [{"order": "parallel spins", "energy_meV_per_magnetic_atom": 0}, {"order": "spins opposed in none of the Cr–Cr pairs at 3.49 Å, all at 6.39 Å and half at 6.83 Å", "energy_meV_per_magnetic_atom": 0.6}, {"order": "spins opposed in none of the Cr–Cr pairs at 3.49 Å, none at 6.39 Å and all at 6.83 Å", "energy_meV_per_magnetic_atom": 3.0}, {"order": "spins opposed in half of the Cr–Cr pairs at 3.49 Å, half at 6.39 Å and half at 6.83 Å", "energy_meV_per_magnetic_atom": 12.0}, {"order": "spins opposed in all of the Cr–Cr pairs at 3.49 Å, all at 6.39 Å and 1/3 at 6.83 Å", "energy_meV_per_magnetic_atom": 18.8}]}, "measured": ["The measured magnetic order is antiferromagnetic, in a C-type pattern, at 4 K, by neutron diffraction, on a powder (Wu et al., Advanced Science, 2026).", "A real order can be non-collinear, or repeat over a longer distance than any of the few arrangements that are calculated.", "Measured: ordered moment 2.37 μB (for Cr, neutron powder diffraction)."], "ground_state": {"method": "r²SCAN+rVV10", "program": "dft", "energy_above_hull_meV_per_atom": 0}, "notes_on_the_results": {"notes": ["By their coarse meshes of k-points, the list's energies can be several meV off.", "This is the lowest state found from 12 collinear starts. The list's distances and energies, per Cr, are from rougher runs with fewer k-points, on the structure relaxed from parallel spins. With the two compared states relaxed and with the full k-points, the best other state lies 1.2 meV per Cr higher. The list leaves out further states, from +17.2 up."]}}